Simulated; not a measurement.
{"formula": "CrSb2", "space_group": "Pnnm", "property": "core-level shift in X-ray photoemission", "of": {"line": "Cr 2p", "reference": "chromium, in space group 229"}, "method": {"name": "r²SCAN without spin–orbit coupling, with a core electron lifted to the Fermi level on one atom in a supercell of 48 atoms, and the valence electrons relaxed (ΔSCF). Our own script subtracts the reference crystal's result", "program": "VASP 6.6.1", "known_error": "Our only tests on magnets were ten lines of Fe, Co, Ni, NiO, Co₃Sn₂S₂, CuBi₂O₄ and VN (to which r²SCAN gives moments), of which divalent Cu's lay 1.5 eV below the measured one, and the others from 0.7 below to 0.4 above, while in ionic oxides without moments most lines were about 1 eV too high."}, "notes": ["A positive shift is a higher binding energy than the reference's. The initial-state part is from the level's depth in the ground state, and the screening part is positive where the hole is screened less well than in the reference. Satellites, vibrations and surfaces are left out.", "The level's depth is from the crystal's own cell, and the screening part from two runs of the supercell with the same settings, with the hole and without. There the hole's atom is a species of its own, and the others may have softer PAW files.", "The reference was calculated at its measured structure.", "The remaining notes are on the crystal's structure and ground state.", "r²SCAN puts the magnetic metals Cr, Fe and Co too low in energy beside many of their compounds, so one that has been made can seem unstable, most of all where that element is among its competing phases.", "r²SCAN can give a metal moments that are too large, or that the real one lacks, and can choose the wrong order.", "r²SCAN's large moments on Cr made several metals' volumes over 5% too large in our tests."], "caution": "The crystal's structure or ground state is in some doubt; see the notes after the results.", "values": {"binding_energy_from_the_fermi_level_eV": 573.18, "binding_energy_shift_eV": -1.08, "initial_state_part_eV": -1.42, "screening_part_eV": 0.34, "counted_from": "the Fermi level", "reference_counted_from": "the Fermi level"}, "structure": {"cell": {"a": 6.086, "b": 6.952, "c": 3.323}, "sites": [["Cr", "2a", 0, 0, 0], ["Sb", "4g", 0.1766, 0.3649, 0]], "relaxed_in": "r²SCAN", "starting_structure": "a measured one from the Crystallography Open Database"}, "ground_state": {"method": "r²SCAN", "program": "our DFT code", "energy_above_hull_meV_per_atom": 16, "magnetic_order": "antiferromagnetic"}, "notes_on_the_results": {"notes": ["The spins were started in the crystal's antiferromagnetic order. The reference, chromium, is calculated with no moments allowed, so any shift includes what the moments themselves do. The calculated moment on Cr, if it is real, would split the line into a multiplet. That is left out, since the level is averaged over both spins, so a spectrum's tallest peak may lie elsewhere. The hole changes its atom's valence moment from 3.1 to 3.6 μB. A real line then has satellites, and this is the energy of its best screened part.", "The remaining notes are on the crystal's structure and ground state.", "In its magnetic order, a distortion strains the crystal by up to 0.2% and shifts atoms by up to 0.02 Å, which is averaged out in the structure that is given."]}, "run_times": {"this_property": ["VASP, r²SCAN ground state with its core levels, 2 runs: 15 s (1 atom, 26×26×26 k-mesh) and 31 min (12 atoms, 308 k-points, spin-polarised) on 16 vCPUs.", "VASP, r²SCAN ΔSCF core-level binding energy from a ground state and a core-hole run, 2 runs: 8.5 min (32 atoms, 4×4×4 k-mesh) and 56 min (48 atoms, 30 k-points, spin-polarised) on 16 vCPUs (AMD EPYC).", "Together these used 26 vCPU-hours.", "Its runs, timed or not, include those on its reference."]}}